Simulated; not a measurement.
{"formula": "LaSc3Au2", "space_group": "Pmc2_1", "property": "relaxed structure and formation energy", "method": {"name": "r²SCAN", "program": "our DFT code", "known_error": "On alloys and other crystals with few anions or none in our tests, it missed measured formation enthalpies by 0.05 eV per atom and volumes by 1.5% on average. Its competing phases and elements may have used any of our builds. Put on one zero, their energies agreed within 0.13 meV per atom in nine of ten, but about one magnetic run in fifty ended in another state."}, "notes": ["A learned potential took the relaxation's first steps, and DFT finished it. No distortion of lower symmetry was looked for, except any that an order of spins or orbitals brings, so the crystal may be unstable against one.", "The values with spin–orbit coupling rest on a further run, with no atom moved. All the others leave it out. In our tests on six compounds, our DFT code and VASP differed by 0.01 eV per atom on average in the coupling's effect on the formation energy.", "The hull is built from a list of measured and predicted phases of these elements, in the same method. Most of those were relaxed by a learned potential and then loosely by DFT, which in a few left the potential's cell as it was.", "In our tests the cohesive energies of 22 transition metals missed by 0.4 eV per atom on average, and a compound carries its elements' errors in proportion.", "The states at the Fermi level are averaged over about 0.1 eV.", "A label such as Sc1 counts that element's sites, in the structure's order.", "The formation energy is relative to double hcp La, hcp Sc (ferromagnetic in r²SCAN, unlike the real metal; the moments lower that metal by about 40 meV per Sc atom) and fcc Au.", "Our list of phases has no other structure of this formula, so none was compared."], "structure": {"cell": {"a": 4.742, "b": 8.655, "c": 6.901}, "sites": [["La", "2a", 0, 0.0696, 0], ["Sc", "2a", 0, 0.3413, 0.36], ["Sc", "2b", 0.5, 0.1909, 0.6624], ["Sc", "2b", 0.5, 0.4369, 0.0277], ["Au", "2a", 0, 0.3584, 0.7525], ["Au", "2b", 0.5, 0.1683, 0.2669]], "relaxed_in": "r²SCAN", "before_relaxation": {"source": "a calculated one from the Alexandria database", "space_group": "Pmc2_1", "cell": {"a": 4.755, "b": 8.703, "c": 6.903}, "sites": [["La", "2a", 0, 0.068, 0], ["Sc", "2a", 0, 0.3389, 0.3605], ["Sc", "2b", 0.5, 0.1914, 0.6659], ["Sc", "2b", 0.5, 0.4379, 0.0294], ["Au", "2a", 0, 0.36, 0.7565], ["Au", "2b", 0.5, 0.1663, 0.267]]}}, "values": {"formation_energy_eV_per_atom": -0.639, "energy_above_hull_meV_per_atom": 62, "cohesive_energy_eV_per_atom": 4.45, "band_gap_eV": 0.0, "states_at_fermi_level_per_eV_per_atom": 0.84, "unenhanced_sommerfeld_coefficient_mJ_per_K2_per_mol_of_atoms": 1.99, "density_g_per_cm3": 7.83, "volume_Å3_per_atom": 23.6, "magnetic_order": "none", "formation_energy_with_spin_orbit_eV_per_atom": -0.68, "band_gap_with_spin_orbit_eV": 0.0, "states_at_fermi_level_with_spin_orbit_per_eV_per_atom": 0.81, "dimensions_of_bonding": 3, "is_polar": true, "nearest_neighbours_Å": {"Sc–Au": 2.7, "La–Au": 3.03}, "neighbours": {"La": "5 Au (1 at 3.03, 2 at 3.12 and 2 at 3.53 Å), 6 Sc at 3.42 to 3.69 Å and 2 La at 3.65 Å", "Sc1": "4 Au (1 at 2.70, 1 at 2.71 and 2 at 2.88 Å), 6 Sc (2 at 3.26, 2 at 3.40 and 2 at 3.42 Å) and 2 La at 3.42 and 3.69 Å", "Sc2": "4 Au (1 at 2.74, 2 at 2.85 and 1 at 3.19 Å), 4 Sc (1 at 3.30, 1 at 3.35 and 2 at 3.42 Å) and 4 La (2 at 3.46 and 2 at 3.49 Å)", "Sc3": "5 Au (1 at 2.85, 2 at 3.11 and 2 at 3.34 Å) and 8 Sc at 3.26 to 3.62 Å", "Au1": "8 Sc at 2.70 to 3.34 Å and 1 La at 3.03 Å", "Au2": "5 Sc at 2.74 to 3.19 Å and 4 La (2 at 3.12 and 2 at 3.53 Å)"}, "lowest_mixture_of_other_formulas": [{"formula": "Sc2Au", "space_group": "Pnma", "share_of_atoms": 0.5, "formation_energy_eV_per_atom": -0.715, "structure_is_from": "the Materials Project"}, {"formula": "LaScAu", "space_group": "P4/nmm", "share_of_atoms": 0.5, "formation_energy_eV_per_atom": -0.687, "structure_is_from": "OQMD"}], "energy_above_that_mixture_meV_per_atom": 62}, "notes_on_the_results": {"notes": ["No lower state came from starting with parallel or opposed spins."]}, "run_times": {"relaxation_and_ground_state": ["The learned potential PET-MAD, first guess at the structure, which DFT may not use (12 atoms): 13 s on 4 vCPUs (Intel Xeon).", "Our DFT code, r²SCAN single point, 14 runs (12 atoms): from 18 s (120 k-points, light settings) to 81 s (120 k-points, spin-polarised, light settings) on 4 vCPUs, summing to 12 min.", "Our DFT code, r²SCAN single point, 7 runs: from 14 s (12 atoms, 120 k-points, spin-polarised, light settings) to 2.1 min (24 atoms, 72 k-points, spin-polarised, light settings) on 16 vCPUs, summing to 5.4 min.", "Our DFT code, r²SCAN relaxation (12 atoms, 144 k-points, 7 steps): 39 s on 16 vCPUs (Intel Xeon).", "Our DFT code, r²SCAN single point with band energies (12 atoms, 168 k-points, bands at 162 k-points): 60 s on 16 vCPUs (Intel Xeon).", "Our DFT code, r²SCAN single point with density of states (12 atoms, 90 k-points, 720-point k-mesh for the density of states): 15 s on 16 vCPUs (Intel Xeon).", "Our DFT code, r²SCAN+SOC single point with density of states (12 atoms, 90 k-points, 720-point k-mesh for the density of states): 1.8 min on 16 vCPUs (Intel Xeon).", "Together these used 3.3 vCPU-hours."]}}